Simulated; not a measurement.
{"formula": "NaTlPb2Br6", "space_group": "R3", "property": "electric field gradients and quadrupole couplings", "method": {"name": "r²SCAN+rVV10", "program": "dft", "known_error": "In our tests on 74 crystals, 83 quadrupole couplings of various elements lay typically 10% from the measured ones, and within 25% four times in five, though small ones can be far off."}, "notes": ["The gradients are for atoms at rest. Vzz is the tensor's principal value of largest size. A coupling is the size of eQVzz/h, for the isotope's tabulated quadrupole moment Q (Stone, IAEA, INDC(NDS)-0833, 2021). A site's number counts its element's sites in the structure's order.", "Spin–orbit coupling is left out, which can move the gradients at and beside Tl and Pb. In our tests it moved some heavy elements' by next to nothing, and Bi's in Bi₂Se₃ by over half.", "We haven't compared a gradient at Tl, Pb1 and Pb2 with measurement, so the known error doesn't cover it.", "The remaining notes are on the crystal's structure and ground state.", "Without spin–orbit coupling, the gap in r²SCAN+rVV10 of a halide of Tl or Pb is typically about 10% too narrow.", "With spin–orbit coupling a gap in r²SCAN+rVV10 is usually too narrow, so it needn't be nearer the real one than the gap without."], "structure": {"cell": {"a": 7.75, "c": 20.39}, "sites": [["Na", "3a", 0, 0, 0], ["Tl", "3a", 0, 0, 0.4855], ["Pb", "3a", 0, 0, 0.1989], ["Pb", "3a", 0, 0, 0.6894], ["Br", "9b", 0.0157, 0.3535, 0.2672], ["Br", "9b", 0.0695, 0.7122, 0.7659]], "relaxed_in": "r²SCAN+rVV10", "starting_structure": "a calculated one from the Alexandria database"}, "values": {"sites": {"Na": {"Vzz_1e21_V_per_m2": 0.094, "asymmetry": 0.0, "isotope": "23Na", "quadrupole_coupling_size_MHz": 0.235, "highest_NQR_line_MHz": 0.118}, "Tl": {"Vzz_1e21_V_per_m2": 5.54, "asymmetry": 0.0}, "Pb1": {"Vzz_1e21_V_per_m2": 1.34, "asymmetry": 0.0}, "Pb2": {"Vzz_1e21_V_per_m2": 1.32, "asymmetry": 0.0}, "Br1": {"Vzz_1e21_V_per_m2": 12.5, "asymmetry": 0.61, "Vzz_axis": "at 75° to its shortest bond (to Na)", "isotope": "79Br", "quadrupole_coupling_size_MHz": 93.2, "highest_NQR_line_MHz": 49.4}, "Br2": {"Vzz_1e21_V_per_m2": 16.9, "asymmetry": 0.31, "Vzz_axis": "at 15° to its shortest bond (to Pb)", "isotope": "79Br", "quadrupole_coupling_size_MHz": 126, "highest_NQR_line_MHz": 64.0}}}, "ground_state": {"method": "r²SCAN+rVV10", "program": "dft", "energy_above_hull_meV_per_atom": 63, "magnetic_order": "none"}, "notes_on_the_results": {"notes": ["By Löwdin's projections, Br1's p orbital along the axis of Vzz holds 1.72 electrons, and the two across it 1.87 each on average; Br2's p orbital along the axis of Vzz holds 1.69 electrons, and the two across it 1.88 each on average. These counts move charge from anions to cations, so they compare only between sites with like neighbours, and to about 0.03 electron. In our tests an imbalance of under 0.2 electron followed the gradient poorly."]}, "run_times": {"this_property": ["r²SCAN+rVV10 single point with electric field gradients (10 atoms, 5×5×5 k-mesh): 44 s on 4 vCPUs (AMD EPYC).", "r²SCAN+rVV10 single point (10 atoms, 5×5×5 k-mesh): 56 s on 4 vCPUs (AMD EPYC).", "Together these used 6.7 vCPU-minutes."]}}